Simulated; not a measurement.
{"formula": "Y4Sc2C3S3", "space_group": "C2/c", "property": "orbital make-up of the electronic states", "method": {"name": "r²SCAN, with Löwdin's projections of the states", "program": "our DFT code", "known_error": "In our tests on 61 crystals, our DFT code and VASP agreed within 0.05 eV on a centre and 1 point on a share nine times in ten, but another choice of orbitals often changes a share by 10 to 60% of itself, and typically moves a centre by 0.1 eV, or by 0.3 for an early metal's d and 0.7 for a metal's p."}, "notes": ["Our DFT code projects the states on free atoms' orbitals, made orthogonal by Löwdin's method, and our own script averages over energy, so counts and shares are approximate.", "A shell's centre is the mean energy of the middle 80% of its filled states, over all its element's atoms, and its marks are the means around their 10% and 90% points. Its count includes its share of the bonds, so a formally empty shell has one too.", "Energies are from the valence-band top, and states are counted down to −17 eV. A shell may have gaps between its marks, so its centre is a mean and needn't be a level. Weight in a distant band can pull a mark far out, and the centre too.", "The shares of the highest filled and the lowest empty state are means over any states that are degenerate with them. Those within 0.3 eV can differ, since a flatter band nearby can outweigh that state.", "The rest of the states lies in shells that aren't named, such as most elements' outer s, or in no orbital, as between the atoms. Most metals' empty p shells aren't projected on, so their neighbours' counts and shares take in part of that weight.", "The d shells of Y and Sc are wide enough to take in part of the neighbours' states, so their weight in the filled states can be too high."], "caution": "The crystal's structure or ground state is in some doubt; see the notes after the results.", "values": {"filled_shells": {"Y 4d": {"electrons_per_atom": 1.9, "centre_eV": null, "lower_mark_eV": null, "upper_mark_eV": -0.7}, "Sc 3d": {"electrons_per_atom": 1.6, "centre_eV": -2.08, "lower_mark_eV": null, "upper_mark_eV": -0.7}, "C 2p": {"electrons_per_atom": 3.5, "centre_eV": -1.16, "lower_mark_eV": -2.2, "upper_mark_eV": -0.6}, "S 3p": {"electrons_per_atom": 4.8, "centre_eV": -3.42, "lower_mark_eV": -4.6, "upper_mark_eV": -1.8}}, "shares_within_0.3_eV_of_the_valence_band_top_percent": {"C 2p": 49, "S 3p": 27, "Y 4d": 14, "Sc 3d": 9, "the rest": 2}, "shares_within_0.3_eV_of_the_conduction_band_bottom_percent": {"Y 4d": 63, "Sc 3d": 27, "C 2p": 3, "S 3p": 2, "the rest": 4}, "shares_of_the_highest_filled_state_percent": {"C 2p": 49, "S 3p": 34, "Y 4d": 8, "Sc 3d": 7, "the rest": 2}, "shares_of_the_lowest_empty_state_percent": {"Y 4d": 69, "Sc 3d": 27, "S 3p": 1, "the rest": 4}}, "structure": {"cell": {"a": 10.874, "b": 6.277, "c": 13.126, "beta": 105.95}, "sites": [["Y", "8f", 0.1188, 0.0842, 0.1061], ["Y", "8f", 0.215, 0.0822, 0.3939], ["Sc", "8f", 0.0496, 0.4181, 0.9029], ["C", "4c", 0.25, 0.25, 0], ["C", "8f", 0.079, 0.2631, 0.5], ["S", "4e", 0, 0.9007, 0.25], ["S", "8f", 0.159, 0.4242, 0.2503]], "relaxed_in": "r²SCAN", "starting_structure": "a calculated one from the Open Quantum Materials Database"}, "ground_state": {"method": "r²SCAN", "program": "our DFT code", "energy_above_hull_meV_per_atom": 51, "magnetic_order": "none"}, "notes_on_the_results": {"notes": ["Part of Y 4d lies far down, among the s bands, which pull its lower mark down to −9.9 eV, and can pull its centre too, which comes out at −2.94 eV, so neither is given as a value.", "Part of Sc 3d lies far down, among the s bands, which pull its lower mark down to −7.4 eV, so that isn't given as a value.", "The remaining notes are on the crystal's structure and ground state.", "In r²SCAN, a gap as narrow as this crystal's is often half the real one, or less."]}, "run_times": {"this_property": ["Our DFT code, r²SCAN single point with density of states (24 atoms, 108 k-points, 605-point k-mesh for the density of states): 68 s on 16 vCPUs (AMD EPYC)."]}}